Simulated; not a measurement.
{"formula": "Tm3Ru", "space_group": "Pnma", "property": "electric field gradients and quadrupole couplings", "method": {"name": "r²SCAN", "program": "our DFT code", "known_error": "In our tests on 74 crystals, 83 quadrupole couplings of various elements lay typically 10% from the measured ones, and within 25% four times in five, though small ones can be far off."}, "notes": ["The gradients are for atoms at rest. Vzz is the tensor's principal value of largest size. A coupling is the size of eQVzz/h, for the isotope's tabulated quadrupole moment Q (Stone, IAEA, INDC(NDS)-0833, 2021). A site's number counts its element's sites in the structure's order.", "In our tests on five metals of lanthanides with 4f in the core, each relaxed in both codes, our DFT code's and VASP's gradients at atoms other than the lanthanide and Pt differed by up to a quarter, and small ones and their asymmetries by more.", "Any hyperfine field from the 4f moments of Tm is left out.", "The remaining notes are on the crystal's structure and ground state.", "Tm is calculated as trivalent, with its 4f electrons held in the core, so their moment and levels are left out. Its PAW file is pslibrary's, regenerated with an added f projector that was set by agreement with VASP."], "caution": "Some of these results are doubtful; see the notes after them.", "values": {"sites": {"Tm1": {"Vzz_1e21_V_per_m2": null}, "Tm2": {"Vzz_1e21_V_per_m2": null}, "Ru": {"Vzz_1e21_V_per_m2": 5.35, "asymmetry": 0.14, "Vzz_axis": "along a", "isotope": "101Ru", "quadrupole_coupling_size_MHz": 59.6, "highest_NQR_line_MHz": 17.8}}}, "structure": {"cell": {"a": 7.191, "b": 8.942, "c": 6.191}, "sites": [["Tm", "4c", 0.0431, 0.25, 0.1295], ["Tm", "8d", 0.1759, 0.064, 0.6694], ["Ru", "4c", 0.3859, 0.25, 0.9667]], "relaxed_in": "r²SCAN", "starting_structure": "a calculated one from the Materials Project"}, "ground_state": {"method": "r²SCAN", "program": "our DFT code", "energy_above_hull_meV_per_atom": 0, "magnetic_order_without_4f_moments": "none"}, "notes_on_the_results": {"notes": ["In 10²¹ V/m², Vzz comes out as −9.52 (asymmetry 0.76) at Tm1 and −12.6 (asymmetry 0.85) at Tm2. That isn't given as a value, since the 4f electrons are frozen as a round shell, which leaves out their own gradient.", "Among the atoms of Ru, Vzz lies along 2 different directions.", "By Löwdin's projections, Ru's d orbitals hold 7.63 electrons, and dxy + dx²−y² − (dxz + dyz)/2 − dz² is −0.03, with z along the axis of Vzz. These counts move charge from anions to cations, so they compare only between sites with like neighbours, and to about 0.03 electron. A positive imbalance makes Vzz more positive, but uneven p orbitals, which aren't counted, often outweigh it.", "Where the asymmetry is near 1, Vzz's sign and axis say little."]}, "run_times": {"this_property": ["Our DFT code, r²SCAN single point with electric field gradients, 2 runs (16 atoms): 25 s (480 k-points) and 26 s (240 k-points) on 16 vCPUs.", "Our DFT code, r²SCAN single point (16 atoms, 240 k-points): 23 s on 16 vCPUs (AMD EPYC).", "Together these used 20 vCPU-minutes."]}}